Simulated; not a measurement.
{"formula": "CsRbSrI4", "space_group": "I4mm", "property": "spin–orbit splittings at the band edges", "method": {"name": "r²SCAN with spin–orbit coupling", "program": "dft", "known_error": "In our tests on 11 semiconductors with no atom heavier than tellurium, r²SCAN's split-off energies were typically 5% under the measured ones (in Carrier and Wei, arXiv:cond-mat/0403409), while its gaps are usually too narrow, and its spin splittings have had only one test against measurement (Sakano et al., arXiv:1205.3005)."}, "notes": ["The bands, and so the gap, were made self-consistent with spin–orbit coupling, with no atom moved.", "The remaining notes are on the crystal's structure and ground state.", "The gap of a halide in r²SCAN+rVV10 is typically 25 to 35% too narrow, by our tests.", "With spin–orbit coupling a gap in r²SCAN+rVV10 is usually too narrow, so it needn't be nearer the real one than the gap without."], "values": {"r²SCAN_gap_without_the_coupling_eV": 4.23, "r²SCAN_gap_with_the_coupling_eV": 4.08, "valence_top_at": "Γ", "conduction_bottom_at": "Γ", "valence_spin_splitting_meV": 0, "valence_spin_splitting_coefficient_α_eV_Å": "under 0.05", "conduction_spin_splitting_meV": 0, "conduction_spin_splitting_coefficient_α_eV_Å": "under 0.05"}, "structure": {"cell": {"a": 6.289, "c": 18.83}, "sites": [["Cs", "2a", 0, 0, 0], ["Rb", "2a", 0, 0, 0.2723], ["Sr", "2a", 0, 0, 0.6343], ["I", "2a", 0, 0, 0.4633], ["I", "2a", 0, 0, 0.8049], ["I", "4b", 0, 0.5, 0.1395]], "relaxed_in": "r²SCAN+rVV10", "starting_structure": "a calculated one from the Alexandria database"}, "ground_state": {"method": "r²SCAN+rVV10", "program": "dft", "energy_above_hull_meV_per_atom": 72, "magnetic_order": "none"}, "notes_on_the_results": {"notes": ["Without the coupling, neither edge is a threefold level that lies clear of the other bands, so no split-off energy is given.", "Spins at the valence edge: the band's two branches lie within 1 meV of each other. Near Γ they have no splitting that is linear in k, or one with a coefficient under 0.05 eV Å. The fit gives about 0.025, which is too small to be resolved here.", "Spins at the conduction edge: the band's two branches lie within 1 meV of each other. Near Γ they have no splitting that is linear in k, or one with a coefficient under 0.05 eV Å."]}, "run_times": {"this_property": ["r²SCAN single point, 2 runs (7 atoms): 18 s (32 k-points) and 20 s (100 k-points) on 4 vCPUs (Intel Xeon).", "r²SCAN single point with band energies, 2 runs (7 atoms, 32 k-points): 28 s (bands at 14 k-points) and 30 s (bands at 40 k-points) on 4 vCPUs (Intel Xeon).", "r²SCAN+SOC single point with band energies (7 atoms, 32 k-points, with a search for the band edges over many further k-points): 47 s on 16 vCPUs (Intel Xeon).", "Together these used 19 vCPU-minutes."]}}